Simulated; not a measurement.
{"formula": "Sn2GeSi", "space_group": "I-42d", "property": "band gap under pressure", "method": {"name": "r²SCAN, from cells of slightly less and more volume with the shape and atoms relaxed, at 0 K", "program": "dft", "known_error": "In our tests of r²SCAN on nine mostly stiff crystals without moments, the gap's dE/d ln V was on average 1.0 eV from the measured one and its dE/dP 7 meV per GPa, though a soft crystal's error per GPa can be many times that."}, "notes": ["The remaining notes are on the crystal's structure and ground state.", "The ground state's two gaps alone don't show whether spin–orbit coupling has inverted the bands.", "With spin–orbit coupling a gap in r²SCAN is usually too narrow, unless the bands are inverted, so it needn't be nearer the real one than the gap without."], "caution": "Some of these results are doubtful; see the notes after them.", "values": {"gap_slope_with_pressure_meV_per_GPa": 138, "gap_slope_with_log_volume_eV": -8.17, "least_direct_gap_slope_with_log_volume_eV": -8.17, "hydrostatic_bulk_modulus_GPa": 59.3}, "structure": {"cell": {"a": 6.071, "c": 12.134}, "sites": [["Sn", "8d", 0.2558, 0.25, 0.125], ["Ge", "4a", 0, 0, 0], ["Si", "4b", 0, 0, 0.5]], "relaxed_in": "r²SCAN", "starting_structure": "a calculated one from the Alexandria database"}, "ground_state": {"method": "r²SCAN", "program": "dft", "energy_above_hull_meV_per_atom": 91, "band_gap_eV": 0.31, "band_gap_with_spin_orbit_eV": 0.2, "magnetic_order": "none"}, "notes_on_the_results": {"notes": ["With 1% less and more volume (steps of 0.01 in ln V), and the shape and atoms relaxed, the pressure changes by +0.61 and −0.58 GPa, which is a bulk modulus of 59.3 GPa. Each 1% of volume changes a by 0.34% and c by 0.32%.", "The r²SCAN gap changes by +82 meV when squeezed and by −82 meV when stretched, so dE/d ln V is −8.17 eV and dE/dP is 137.7 meV per GPa.", "The gap stays direct, so the least direct gap has nearly the same slope.", "Spin–orbit coupling may invert the bands, and these values, which leave it out, could then be far off.", "The remaining notes are on the crystal's structure and ground state.", "In r²SCAN, a gap as narrow as this crystal's is often half the real one, or less."]}, "run_times": {"this_property": ["r²SCAN relaxation in a fixed cell, 5 runs (8 atoms, 200 k-points): from 14 s to 22 s (both of those: 1 step) on 4 vCPUs (AMD EPYC), summing to 90 s.", "r²SCAN single point with band energies, 3 runs (8 atoms, 5×5×5 k-mesh, bands at 31 k-points): 11 to 16 s each on 4 vCPUs (AMD EPYC), summing to 41 s.", "Together these used 8.7 vCPU-minutes."]}}